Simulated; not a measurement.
{"formula": "CsLiCrO4", "space_group": "P2_1/c", "property": "Bader charges", "method": {"name": "r²SCAN, with Bader's analysis of the density", "program": "our DFT code", "known_error": "In our tests on over 100 crystals, our DFT code's and VASP's mean charges of an element differed by 0.01 e in the median, and by about 0.3 e at most, in perchlorates, where our DFT code's match a calculation with all the electrons."}, "notes": ["A Bader charge is not an oxidation state: in a salt it's usually smaller, and in an alloy it also counts how the atoms share the space.", "Our own script averages the atoms' charges, and gives any maximum of the density on a bond between two like atoms of a non-metal or metalloid to those atoms.", "The remaining notes are on the crystal's structure and ground state.", "In a chromate or an alkali metal's vanadate, the gap in r²SCAN can be too wide, as four were by 15 to 23% in our tests."], "structure": {"cell": {"a": 5.593, "b": 9.068, "c": 11.186, "beta": 120.21}, "sites": [["Cs", "4e", 0.0466, -0.0015, 0.274], ["Li", "4e", 0.3518, 0.1865, 0.0909], ["Cr", "4e", 0.3153, 0.7062, 0.5722], ["O", "4e", 0.0058, 0.7438, 0.949], ["O", "4e", 0.3334, 0.5264, 0.5793], ["O", "4e", 0.3699, 0.7293, 0.221], ["O", "4e", 0.4531, 0.2286, 0.4632]], "relaxed_in": "r²SCAN", "starting_structure": "a calculated one from the Materials Project"}, "values": {"mean_charges_e": {"Cs": 0.91, "Li": 0.9, "Cr": 2.19, "O": -1.0}, "mean_basin_volumes_Å3": {"Cs": 36.0, "Li": 3.1, "Cr": 7.2, "O": 18.2}}, "ground_state": {"method": "r²SCAN", "program": "our DFT code", "energy_above_hull_meV_per_atom": 0, "magnetic_order": "none"}, "notes_on_the_results": {"notes": ["The basins leave out 3% of the cell, where the density is under 0.001 electrons per bohr³."]}, "run_times": {"this_property": ["Our DFT code, r²SCAN single point with Bader charges (28 atoms, 90 k-points): 26 s on 16 vCPUs (AMD EPYC)."]}}